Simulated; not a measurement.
{"formula": "Rh3BiTe", "space_group": "Pmc2_1", "property": "electric field gradients and quadrupole couplings", "method": {"name": "r²SCAN", "program": "dft", "known_error": "In our tests on 74 crystals, 83 quadrupole couplings of various elements lay typically 10% from the measured ones, and within 25% four times in five, though small ones can be far off."}, "notes": ["The gradients are for atoms at rest. Vzz is the tensor's principal value of largest size. A coupling is the size of eQVzz/h, for the isotope's tabulated quadrupole moment Q (Stone, IAEA, INDC(NDS)-0833, 2021, and for Bi arXiv:2503.19488). A site's number counts its element's sites in the structure's order. The gradients are calculated with harder PAW data than usual, which can change the gradients at elements other than Bi by about a tenth.", "Spin–orbit coupling is left out, which can move the gradients at and beside Bi and Te. In our tests it moved some heavy elements' by next to nothing, and Bi's in Bi₂Se₃ by over half."], "caution": "Some of these results are doubtful; see the notes after them.", "values": {"sites": {"Rh1": {"Vzz_1e21_V_per_m2": -1.97, "asymmetry": 0.55}, "Rh2": {"Vzz_1e21_V_per_m2": -6.47, "asymmetry": 0.42}, "Rh3": {"Vzz_1e21_V_per_m2": 2.65, "asymmetry": 0.75}, "Bi": {"Vzz_1e21_V_per_m2": 52.4, "asymmetry": 0.19, "Vzz_axis": "at 84° to its shortest bond (to Rh)", "isotope": "209Bi", "quadrupole_coupling_size_MHz": 535, "highest_NQR_line_MHz": 88.9}, "Te": {"Vzz_1e21_V_per_m2": -11.7, "asymmetry": 0.43}}}, "structure": {"cell": {"a": 4.203, "b": 7.534, "c": 6.363}, "sites": [["Rh", "2a", 0, 0.0618, 0], ["Rh", "2a", 0, 0.3081, 0.4205], ["Rh", "2b", 0.5, 0.1833, 0.6985], ["Bi", "2b", 0.5, 0.1634, 0.251], ["Te", "2a", 0, 0.3655, 0.8091]], "relaxed_in": "r²SCAN", "starting_structure": "a calculated one from the Alexandria database"}, "ground_state": {"method": "r²SCAN", "program": "dft", "energy_above_hull_meV_per_atom": 97, "magnetic_order": "none"}, "notes_on_the_results": {"notes": ["By Löwdin's projections, Bi's p orbital along the axis of Vzz holds 0.96 electrons, and the two across it 1.07 each on average. These counts move charge from anions to cations, so they compare only between sites with like neighbours, and to about 0.03 electron. In our tests an imbalance of under 0.2 electron followed the gradient poorly.", "At Rh1, Rh2, Rh3 and Te, a coarser mesh of k-points may change the gradient by up to a quarter, or by 0.04 × 10²¹ V/m² where it is small."]}, "run_times": {"this_property": ["r²SCAN single point with electric field gradients, 2 runs (10 atoms, 800 eV cutoff): 58 s (924 k-points) and 2.0 min (2,016 k-points) on 16 vCPUs (AMD EPYC).", "r²SCAN single point (10 atoms, 432 k-points): 63 s on 4 vCPUs (AMD EPYC).", "Together these used 52 vCPU-minutes."]}}